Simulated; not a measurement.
{"formula": "LiZnN", "space_group": "F-43m", "property": "an insulator's quasiparticle gap, as photoemission measures it", "method": {"name": "G₀W₀, starting from the crystal as relaxed in r²SCAN", "program": "dft", "settings": {"start": "r²SCAN"}, "as_run": ["G₀W₀ from r²SCAN, by the DFT code, on the structure that r²SCAN relaxed in the DFT code, with the screening's full dependence on frequency and without spin–orbit coupling or phonons. G₀W₀'s gap includes the effect of the self-energy's off-diagonal terms."], "by_quantity": ["band gap, least direct gap: G₀W₀ from r²SCAN"], "in_general": "One step of many-body perturbation theory corrects a starting functional's band edges for screened exchange and correlation. Excitons, phonons and spin–orbit coupling, which usually lower absorption edges, are left out. Started from r²SCAN it averaged 0.1 eV above 24 simple solids' measured gaps, and started from HSE06 0.3, scattering by 0.2. Those tests extrapolated the basis, where this calculation takes the DFT code's correction for it, and their errors needn't hold where compact d or f levels form a band edge. None of these tests had the self-energy's off-diagonal terms. The DFT code calculates the quasiparticle levels. Our own scripts extrapolate them in k-points, apply the DFT code's correction for the incomplete basis and the effect of its off-diagonal terms, interpolate the corrections onto the crystal's denser bands, and for heavy atoms may estimate spin–orbit coupling from its effect in r²SCAN."}, "caution": "Some of these results are doubtful; see the notes after them.", "structure": {"cell": {"a": 4.863}, "sites": [["Li", "4a", 0, 0, 0], ["Zn", "4b", 0.5, 0.5, 0.5], ["N", "4c", 0.25, 0.25, 0.25]], "relaxed_in": "r²SCAN", "starting_structure": "a measured one from the Crystallography Open Database"}, "values": {"band_gap_by_G₀W₀_from_r²SCAN_in_eV": 2.12, "least_direct_gap_by_G₀W₀_from_r²SCAN_in_eV": 2.12, "excess_of_the_least_direct_gap_over_the_band_gap_by_G₀W₀_from_r²SCAN_in_eV": 0}, "notes_on_the_results": {"notes": ["G₀W₀ from r²SCAN, by the DFT code, on the structure that r²SCAN relaxed in the DFT code, with the screening's full dependence on frequency and without spin–orbit coupling or phonons. G₀W₀'s gap includes the effect of the self-energy's off-diagonal terms.", "Band gap by G₀W₀: 2.12 eV, direct, at Γ.", "In r²SCAN, G₀W₀'s two edge states lie 1.05 eV apart. With bare exact exchange in place of r²SCAN's exchange and correlation they would lie 8.6 eV apart, so screening and the bands' mixing together take back 6.4 eV. The quasiparticles' weights Z are 0.75 at the top and 0.79 at the bottom.", "Convergence: 512 k-points, with the screening and the empty bands cut off at 100 eV, give an unconverged 1.76 eV between the two states that form the edges once the basis is corrected, but before the bands mix. Extrapolating the mesh, from 216 and 512 points, changes that by +0.05 eV. The DFT code's own correction for the incomplete basis, taken from two further runs on that finer mesh, one without it and one with it and with the program's own choice of bands and screening cutoff, changes it by +0.37 eV. The self-energy's off-diagonal terms, which let the bands mix, are from one more run on that mesh, and change the gap by −0.06 eV. The numerical error is about ±0.25 eV, mostly from the basis. That error's share from the basis isn't measured for this crystal, but is taken as 40% of the correction, and at least 0.25 eV. That of the mixing isn't estimated, and is left out.", "G₀W₀ more than doubles r²SCAN's gap, so it depends more than usual on that start. In our tests on 14 such crystals (with an extrapolated basis), a start from HSE06 gave 0.1 to 1.3 eV more, with a median of 0.45. Where r²SCAN mixes Zn's filled 3d levels into the valence top, the off-diagonal terms can undo part of that and raise the top, though no second code has checked by how much. The weights Z, the gaps between the same states and any remark on the bands' order are for the states before they mix. The compact d levels of Zn converge very slowly with the basis in GW, so where they form a band edge, the gap rests on the DFT code's correction for that basis, and may be off by a few tenths of an eV. But its accuracy isn't established for Zn, where the error may be larger. Spin–orbit coupling changes r²SCAN's gap by under 0.02 eV.", "The self-energy's off-diagonal terms, which G₀W₀ usually leaves out, are included here. They change its band gap by −0.06 eV, and that figure may be off by an amount that isn't measured for this crystal."], "on_the_method": {"caveats": ["Where r²SCAN mixes Zn's filled 3d levels into the valence top, the off-diagonal terms can undo part of that and raise the top, though no second code has checked by how much. The weights Z, the gaps between the same states and any remark on the bands' order are for the states before they mix. The compact d levels of Zn converge very slowly with the basis in GW, so where they form a band edge, the gap rests on the DFT code's correction for that basis, and may be off by a few tenths of an eV. But its accuracy isn't established for Zn, where the error may be larger.", "The self-energy's off-diagonal terms, which G₀W₀ usually leaves out, are included here. They change its band gap by −0.06 eV, and that figure may be off by an amount that isn't measured for this crystal.", "The numerical error is about ±0.25 eV, mostly from the basis. That error's share from the basis isn't measured for this crystal, but is taken as 40% of the correction, and at least 0.25 eV. That of the mixing isn't estimated, and is left out.", "G₀W₀ more than doubles r²SCAN's gap, so it depends more than usual on that start. In our tests on 14 such crystals (with an extrapolated basis), a start from HSE06 gave 0.1 to 1.3 eV more, with a median of 0.45."], "uncertainty_of_the_calculation": {"band gap": "0.25 eV"}}}, "run_times": {"this_calculation": ["G₀W₀@r²SCAN quasiparticle energies with their ground state, 2 runs (3 atoms, 75 bands, 100 eV screening cutoff): 5 s (6×6×6 k-mesh) and 22 s (8×8×8 k-mesh) on 4 vCPUs.", "G₀W₀@r²SCAN quasiparticle energies without the basis correction, with their ground state (3 atoms, 8×8×8 k-mesh, 75 bands, 100 eV screening cutoff): 36 s on 4 vCPUs (Intel Xeon).", "G₀W₀@r²SCAN quasiparticle energies with the basis correction, with their ground state (3 atoms, 8×8×8 k-mesh, 59 bands, 100 eV screening cutoff): 52 s on 4 vCPUs (Intel Xeon).", "G₀W₀@r²SCAN quasiparticle energies with the basis correction and off-diagonal terms, with their ground state (3 atoms, 8×8×8 k-mesh, 59 bands, 100 eV screening cutoff): 22 s on 4 vCPUs (Intel Xeon).", "r²SCAN single point with band energies (3 atoms, 7×7×7 k-mesh, bands at 34 k-points): 3 s on 4 vCPUs (AMD EPYC).", "r²SCAN+SOC single point with band energies (3 atoms, 7×7×7 k-mesh, with a search for the band edges over many further k-points): 4 s on 4 vCPUs (AMD EPYC).", "Together these used 9.6 vCPU-minutes."]}}